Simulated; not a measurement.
{"formula": "Cs2TiI5", "space_group": "I4mm", "property": "electric field gradients and quadrupole couplings", "method": {"name": "r²SCAN+U+rVV10 (U = 1.4 eV on Ti)", "program": "dft", "known_error": "In our tests on 74 crystals, none a known magnet or with a U, 83 quadrupole couplings lay typically 10% from the measured ones, but small ones can be far off, and in four salts with nearly degenerate d orbitals Fe's Mössbauer splittings were mostly 1.6 to 3 times too large."}, "notes": ["The gradients are for atoms at rest. Vzz is the tensor's principal value of largest size. A coupling is the size of eQVzz/h, for the isotope's tabulated quadrupole moment Q (Stone, IAEA, INDC(NDS)-0833, 2021). A site's number counts its element's sites in the structure's order.", "Spin–orbit coupling is left out, which can move the gradients at and beside I. In our tests it moved some heavy elements' by next to nothing, and Bi's in Bi₂Se₃ by over half.", "The gradients are those of the magnetic state, whose order, uneven filling of the orbitals or slight distortion can give a site a gradient or an asymmetry that the structure's symmetry forbids. Where it makes a site's atoms differ, the largest is given. An NQR line leaves out the hyperfine field of that order, which would split it.", "The remaining notes are on the crystal's structure and ground state.", "In our tests on five chlorides and bromides, the gap in r²SCAN with a U was up to 1.5 eV too narrow.", "r²SCAN+U+rVV10 can choose the wrong magnetic order, or give one to a crystal that really has none.", "A U can give moments to a compound with one d electron that really has none, as it does the metal SrVO₃, and VO₂, whose ions really pair."], "caution": "Some of these results are doubtful; see the notes after them.", "structure": {"cell": {"a": 8.594, "c": 10.374}, "sites": [["Cs", "4b", 0, 0.5, 0], ["Ti", "2a", 0, 0, 0.1983], ["I", "2a", 0, 0, 0.9479], ["I", "8c", 0.2257, 0.2257, 0.2518]], "relaxed_in": "r²SCAN+U+rVV10 (U = 1.4 eV on Ti)", "starting_structure": "a calculated one from the Alexandria database"}, "values": {"sites": {"Cs": {"Vzz_1e21_V_per_m2": -1.56, "asymmetry": 0.78, "isotope": "133Cs", "quadrupole_coupling_size_MHz": 0.13, "highest_NQR_line_MHz": 0.026}, "Ti": {"Vzz_1e21_V_per_m2": 11.3, "asymmetry": 0.0, "isotope": "49Ti", "quadrupole_coupling_size_MHz": 67.5, "highest_NQR_line_MHz": 14.5}, "I1": {"Vzz_1e21_V_per_m2": 19.7, "asymmetry": 0.0, "Vzz_axis": "along c (towards a neighbouring Ti)", "isotope": "127I", "quadrupole_coupling_size_MHz": 328, "highest_NQR_line_MHz": 98.4}, "I2": {"Vzz_1e21_V_per_m2": 19.2, "asymmetry": 0.94, "Vzz_axis": "towards a neighbouring Ti", "isotope": "127I", "quadrupole_coupling_size_MHz": 320, "highest_NQR_line_MHz": 85.6}}}, "ground_state": {"method": "r²SCAN+U+rVV10", "program": "dft", "energy_above_hull_meV_per_atom": 61, "magnetic_order": "antiferromagnetic"}, "notes_on_the_results": {"notes": ["By Löwdin's projections, I1's p orbital along the axis of Vzz holds 1.64 electrons, and the two across it 1.80 each on average; I2's p orbital along the axis of Vzz holds 1.71 electrons, and the two across it 1.83 each on average. These counts move charge from anions to cations, so they compare only between sites with like neighbours, and to about 0.03 electron. In our tests an imbalance of under 0.2 electron followed the gradient poorly.", "Where the asymmetry is near 1, Vzz's sign and axis say little.", "The remaining notes are on the crystal's structure and ground state.", "The spins lie 8.0 Å or more apart and hardly couple, so they would be paramagnetic at all but the lowest temperatures.", "The electrons with a U may settle in several states, and this is the lowest that a search found in this cell."]}, "run_times": {"this_property": ["r²SCAN+U+rVV10 single point with electric field gradients (16 atoms, 54 k-points, spin-polarised): 46 s on 16 vCPUs (Intel Xeon).", "r²SCAN+U+rVV10 single point (16 atoms, 54 k-points, spin-polarised): 71 s on 16 vCPUs (Intel Xeon).", "Together these used 31 vCPU-minutes."]}}